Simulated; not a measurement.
{"formula": "Ni3Sn4", "space_group": "C2/m", "property": "the elastic constants, and the bulk, shear and Young's moduli", "method": {"name": "small strains, starting from the crystal as relaxed in optB88-vdW", "program": "VASP 6.6.1", "run_in": "optB88-vdW", "as_run": ["VASP strained the relaxed crystal, in optB88-vdW."], "in_general": "The cell is strained slightly along each independent direction, its atoms are relaxed, and the elastic constants are read from the stresses, in the ground state's own method and magnetic order. The moduli are Hill's means for a dense polycrystal at 0 K. They say how a perfect crystal gives at first, and nothing of when it yields or breaks. Our DFT code, VASP or ABINIT gives the forces and stresses, and our own scripts fit the constants to them. Outside our DFT code they also relax the atoms, and they correct VASP's stress for its cutoff."}, "notes": ["VASP strained the relaxed crystal, in optB88-vdW."], "structure": {"cell": {"a": 12.337, "b": 4.082, "c": 5.278, "beta": 104.62}, "sites": [["Ni", "2a", 0, 0, 0], ["Ni", "4i", 0.2165, 0, 0.3356], ["Sn", "4i", 0.1717, 0, 0.8132], ["Sn", "4i", 0.4275, 0, 0.6868]], "relaxed_in": "optB88-vdW", "starting_structure": "a measured one from the Crystallography Open Database"}, "values": {"bulk_modulus_in_GPa": 97, "shear_modulus_in_GPa": 45, "Young's_modulus_in_GPa": 117}, "notes_on_the_results": {"notes": ["Elastic constants in GPa (atoms relaxed under strains of about 2%, x along a and y in the plane of a and b): C₁₁ = 170, C₁₂ = 64.9, C₁₃ = 59.1, C₂₂ = 148, C₂₃ = 80.0, C₃₃ = 155, C₄₄ = 57.4, C₅₅ = 43.4, C₆₆ = 45.0, C₁₅ = −23.0, C₂₅ = 6.7, C₃₅ = −5.1, C₄₆ = 7.7.", "A polycrystal, by Hill's mean: bulk modulus 97.2 GPa, shear modulus 45.0 GPa, Young's modulus 117 GPa, Poisson's ratio 0.30."]}, "run_times": {"this_calculation": ["The learned potential PET-OMat, finite-difference Hessian to precondition DFT's relaxation, 8 runs (7 atoms): 6 to 7 s each on 4 vCPUs (AMD EPYC), summing to 55 s.", "VASP, optB88-vdW relaxation in a fixed cell for the elastic constants, 8 runs (7 atoms, 3,757 k-points): from 69 min (3 steps) to 4.4 h (5 steps) on 16 vCPUs, summing to 21 h.", "Together these used 336 vCPU-hours."]}}